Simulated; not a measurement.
{"formula": "La3Ni2Si3", "space_group": "Cmcm", "property": "optical response and colour of a metal", "method": {"name": "r²SCAN", "program": "dft", "known_error": "In our tests on 21 metals, its reflectance near 633 nm missed the measured one by 4 percentage points in the median, but by 19 to 28 in copper, TiN and AuAl₂, and in an earlier test by 38 in VN."}, "notes": ["The spectrum is that of independent particles, without local fields or spin–orbit coupling. The free electrons' damping isn't calculated, but taken as 0.1 eV. The transitions between bands are smeared by 0.1 eV, and their lifetimes, which would smooth peaks and dips, are left out.", "A reflectance is a flat surface's at normal incidence, and the colour is that of its mirror reflection in daylight. They and ε are means over polarisations. The film is free-standing and has that mean ε, and the sunlight is AM1.5G. The sphere is far smaller than the wavelength, and a value for a range is a mean over photon energy.", "r²SCAN misplaces the f levels of La, so the transitions from or to them are unreliable.", "The lowest plasmon is taken as the first energy at which ε₁ rises through zero with an ε₂ under 2, or under 5 if that zero is sharp. The strongest peak of energy loss can lie far higher. Over 8 eV ε₁ often grazes zero, so the plasmon can be many eV wide, and another zero could have counted. Its energy hasn't been tested against measurement."], "caution": "The crystal's structure or ground state is in some doubt; see the notes after the results.", "values": {"unscreened_plasma_energy_of_free_electrons_eV": 2.78, "least_unscreened_plasma_energy_over_polarisations_eV": 2.21, "polarisation_of_plasmon_and_onset": "along a", "lowest_plasmon_eV": 13.93, "interband_onset_eV": null, "reflectance_percent": {"450 nm": 48, "550 nm": 50, "633 nm": 47, "650 nm": 47}, "permittivity_at_633_nm": {"ε1": 5.0, "ε2": 16}, "interband_ε2": {"0.5 eV": 52, "0.75 eV": 39, "1 eV": 26, "1.25 eV": 20, "1.5 eV": 19, "2 eV": 17, "3 eV": 13, "5 eV": 9.1}, "colour_CIELAB": {"L*": 75, "a*": -2, "b*": 0, "C*": 2}, "sunlight_absorbed_by_an_opaque_piece_percent": 48, "daylight_through_a_10_nm_film_percent": 25, "width_of_hyperbolic_range_eV": 0.0, "absorption_of_a_small_sphere_in_water_um2_per_um3": {"400 to 700 nm": 15, "700 to 1350 nm": 6.3}, "mean_interband_ε2_from_800_to_2500_nm": 29}, "structure": {"cell": {"a": 4.073, "b": 11.52, "c": 14.428}, "sites": [["La", "4c", 0, 0.1391, 0.25], ["La", "8f", 0, 0.4309, 0.1019], ["Ni", "8f", 0, 0.2724, 0.605], ["Si", "4c", 0, 0.8363, 0.25], ["Si", "8f", 0, 0.1734, 0.0389]], "relaxed_in": "r²SCAN", "starting_structure": "a calculated one from the Alexandria database"}, "ground_state": {"method": "r²SCAN", "program": "dft", "energy_above_hull_meV_per_atom": 53, "magnetic_order": "none"}, "notes_on_the_results": {"notes": ["The free electrons' plasma energy is 2.78 eV (3.5 along a, 2.2 along b and 2.4 along c). The plasmon is given for light polarised along a, where the crystal conducts best. That polarisation's ε₁ first rises through zero at 1.61 eV, but with an ε₂ of 19 that is too damped to count as a plasmon. The lowest zero that is sharp, or has little loss, is the plasmon at 13.93 eV.", "For light polarised along a, the ε₂ of the transitions between bands is already over 1 at 0.3 eV, the lowest energy that is looked at, so no onset is given. A clear window, in which it stays under 1 just above the plasmon, is looked for only where the plasmon lies under 5 eV.", "At 633 nm, depending on the polarisation, it reflects 48% along a, 43% along b and 49% along c, a contrast of 6 points.", "The absorption of a small sphere of it in water has no strong, clear peak between 0.5 and 5 eV, but rises to 55 μm² per μm³ by 5 eV. The sphere's plasmon needs ε₁ near −3.5 and a small ε₂.", "From 2.32 eV to 4.77 eV, ε₁ is negative for one polarisation and positive for another, and that is the widest of several such stretches. But to count as hyperbolic it has to be larger in size than ε₂ in both, and no such range is 0.05 eV wide. Within that stretch it comes nearest at 2.52 eV, where ε is −1.4 + 15i along a, 5.1 + 15i along b and −2.5 + 18i along c.", "The remaining notes are on the crystal's structure and ground state.", "Another structure of this formula, one from Alexandria in space group Cmcm too but with its atoms arranged differently, lies 21 meV per atom below the crystal."]}, "run_times": {"this_property": ["r²SCAN single point with independent-particle optics (16 atoms, 192 k-points, 272 bands, k·p interpolation between the k-points): 2.7 min on 16 vCPUs (Intel Xeon)."]}}